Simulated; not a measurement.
{"formula": "PaU4O10", "space_group": "I4/m", "property": "relaxed structure and formation energy", "method": {"name": "r²SCAN+U (U = 1 eV on uranium)", "program": "dft", "known_error": "On oxides and halides of Ce and uranium in our tests, it missed measured formation enthalpies by 0.04 eV per atom on average."}, "notes": ["A learned potential took the relaxation's first steps, and DFT finished it. No distortion of lower symmetry was looked for, except any that an order of spins or orbitals brings, so the crystal may be unstable against one.", "The values with spin–orbit coupling rest on a further run, with no atom moved and the spins started along c. All the others leave it out.", "The hull is built from a list of measured and predicted phases of these elements, in the same method. Most of those were relaxed by a learned potential and then loosely by DFT, which in a few left the potential's cell as it was.", "The energies of the metals with a U, and of O₂, F₂ and Cl₂, each have a shift that is fitted to measured formation enthalpies.", "A label such as O1 counts that element's sites, in the structure's order.", "Our list of phases has no other structure of this formula, so none was compared.", "Few compounds of Pa have been made, so a missing competing phase is likelier than usual.", "The moments on uranium are the spins alone, without the orbital moment, which opposes the spin and is usually as large or larger. The real moments on uranium, and their order, may be quite different, or they may vanish.", "Protactinium and uranium have no stable isotopes, so this crystal is radioactive.", "The formation energy isn't corrected for spin–orbit coupling.", "r²SCAN+U can choose the wrong magnetic order, or give one to a crystal that really has none."], "caution": "Some of these results are doubtful; see the notes after them.", "structure": {"cell": {"a": 8.644, "c": 5.506}, "sites": [["Pa", "2a", 0, 0, 0], ["U", "8h", 0.201, 0.4011, 0], ["O", "4d", 0, 0.5, 0.25], ["O", "16i", 0.1031, 0.1912, 0.2444]], "relaxed_in": "r²SCAN+U (U = 1 eV on uranium)", "before_relaxation": {"source": "a calculated one from the Alexandria database", "space_group": "I4/m", "cell": {"a": 8.595, "c": 5.436}, "sites": [["Pa", "2a", 0, 0, 0], ["U", "8h", 0.1991, 0.4007, 0], ["O", "4d", 0, 0.5, 0.25], ["O", "16i", 0.0998, 0.1982, 0.2479]]}}, "values": {"formation_energy_eV_per_atom": -3.754, "energy_above_hull_meV_per_atom": 7, "band_gap_eV": 0.0, "states_at_fermi_level_per_eV_per_atom": 0.27, "unenhanced_sommerfeld_coefficient_mJ_per_K2_per_mol_of_atoms": 0.64, "density_g_per_cm3": 10.84, "volume_Å3_per_atom": 13.71, "magnetic_order": "ferromagnetic", "kind_of_order_is_decided_in_this_method": true, "net_moment_μB_per_formula_unit": 9.0, "band_gap_with_spin_orbit_eV": 0.0, "states_at_fermi_level_with_spin_orbit_per_eV_per_atom": 0.28, "dimensions_of_bonding": 3, "is_polar": false, "nearest_neighbours_Å": {"Pa–O": 2.31, "U–O": 2.34}, "neighbours": {"Pa": "8 O at 2.31 Å [PaO₈ cube]", "U": "8 O at 2.34 to 2.43 Å [UO₈ cube]", "O1": "4 U at 2.38 Å", "O2": "1 Pa at 2.31 Å and 3 U (1 at 2.34, 1 at 2.41 and 1 at 2.43 Å)"}, "shortest_distances_of_other_pairs_Å": {"U–U": 3.85, "Pa–U": 3.87}, "lowest_mixture_of_other_formulas": [{"formula": "PaU3O8", "space_group": "Cmmm", "share_of_atoms": 0.8, "formation_energy_eV_per_atom": -3.776, "structure_is_by_analogy": true}, {"formula": "UO2", "space_group": "Cmce", "share_of_atoms": 0.2, "formation_energy_eV_per_atom": -3.696, "structure_is_from": "our own calculations"}], "energy_above_that_mixture_meV_per_atom": 7}, "notes_on_the_results": {"notes": ["The states at the Fermi level are averaged over about 0.1 eV. Its bands overlap so little that this average may be what gives it most of them, so they and the Sommerfeld coefficient are only rough.", "Through its 8 O, Pa shares edges with 12 U. Through its 8 O, U shares edges with 3 Pa and 9 U.", "The formation energy is relative to tetragonal Pa, uranium's fitted energy and O₂'s fitted energy.", "The relaxed crystal is itself among the listed phases, one from Alexandria.", "Occupations of the f shells' natural orbitals, out of 1 for each spin, with U = 1 eV on uranium: U, majority 0.98, 0.97, 0.30, 0.13, 0.05, 0.04 × 2 and minority 0.11, 0.05, 0.04 × 2, 0.03 × 3. These 5f orbitals are found without spin–orbit coupling, which would mix them, so the real states are combinations of them.", "The electrons with a U may settle in several states, and this is the lowest that a search found in this cell.", "It has no gap, as the valence and conduction bands overlap, by at least 0.08 eV. r²SCAN puts the filled 5f levels of protactinium too high and the empty ones too low, which can close a gap, and then makes its magnetic order unreliable. Such salts are usually insulators, so the real crystal may well have a gap.", "With spin–orbit coupling it has no gap, as the valence and conduction bands, of both spins together, overlap by at least 0.09 eV. Without it there is none, as they overlap by at least 0.08 eV. The two overlaps come from different k-points, so a change in them needn't all be the coupling's."]}, "run_times": {"relaxation_and_ground_state": ["The learned potential PET-OMat, first guess at the structure, which DFT may not use (15 atoms): 8 s on 4 vCPUs (AMD EPYC).", "r²SCAN+U single point, 5 runs (15 atoms): from 23 s (32 k-points, spin-polarised, light settings) to 1.7 min (45 k-points, spin-polarised) on 4 vCPUs (Intel Xeon), summing to 4.2 min.", "r²SCAN+U single point, 14 runs (spin-polarised): from 26 s (15 atoms, 160 k-points, light settings) to 25 min (60 atoms, 48 k-points, light settings) on 16 vCPUs, summing to 44 min.", "r²SCAN+U single point (60 atoms, 192 k-points, spin-polarised): 40 min on 32 vCPUs (Intel Xeon).", "r²SCAN+U search for the lowest filling of the orbitals, 2 runs (15 atoms, 3×3×3 k-mesh, spin-polarised, light settings): 33 s to 2.9 min each on 4 vCPUs.", "r²SCAN+U relaxation (15 atoms, 180 k-points, spin-polarised, 8 steps): 2.6 min on 16 vCPUs (AMD EPYC).", "r²SCAN+U relaxation (60 atoms, 60 k-points, spin-polarised, 9 steps): 44 min on 32 vCPUs (Intel Xeon).", "r²SCAN+U single point with band energies, 4 runs (15 atoms, 768 k-points, spin-polarised): from 64 s (bands at 43 k-points) to 3.0 min (bands at 191 k-points) on 16 vCPUs, summing to 7.3 min.", "r²SCAN+U single point with density of states (15 atoms, 6×6×6 k-mesh, 12×12×12 k-mesh for the density of states, spin-polarised): 39 s on 16 vCPUs (AMD EPYC).", "r²SCAN+U+SOC single point with density of states (15 atoms, 6×6×6 k-mesh, 12×12×12 k-mesh for the density of states): 11 min on 16 vCPUs (Intel Xeon).", "r²SCAN+U+SOC single point with band energies (15 atoms, 6×6×6 k-mesh, bands at 16 k-points): 5.2 min on 16 vCPUs (Intel Xeon).", "Together these used 64 vCPU-hours."]}}